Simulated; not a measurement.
{"formula": "Sr3Ag8In3", "space_group": "C2/m", "property": "Bader charges", "method": {"name": "r²SCAN, with Bader's analysis of the density", "program": "our DFT code", "known_error": "In our tests on over 100 crystals, our DFT code's and VASP's mean charges of an element differed by 0.01 e in the median, and by about 0.3 e at most, in perchlorates, where our DFT code's match a calculation with all the electrons."}, "notes": ["Sites are numbered by element in the order of the structure's list, and are given only where an element's atoms differ by 0.05 e or more.", "A Bader charge is not an oxidation state: in a salt it's usually smaller, and in an alloy it also counts how the atoms share the space.", "Our own script averages the atoms' charges, and gives any maximum of the density on a bond between two like atoms of a non-metal or metalloid to those atoms.", "Electrons between the atoms, as in an electride, count as an atom's unless the density has a maximum there."], "structure": {"cell": {"a": 16.923, "b": 4.766, "c": 9.899, "beta": 123.62}, "sites": [["Sr", "2a", 0, 0, 0], ["Sr", "4i", 0.306, 0, 0.3217], ["Ag", "4i", 0.125, 0, 0.8388], ["Ag", "4i", 0.1271, 0, 0.401], ["Ag", "4i", 0.3318, 0, 0.6962], ["Ag", "4i", 0.4983, 0, 0.2968], ["In", "2c", 0, 0, 0.5], ["In", "4i", 0.3252, 0, 0.9772]], "relaxed_in": "r²SCAN", "starting_structure": "a calculated one from the Alexandria database"}, "values": {"mean_charges_e": {"Sr": 1.4, "Ag": -0.5, "In": -0.05}, "charges_of_unlike_sites_e": {"Ag1": -0.62, "Ag2": -0.47, "Ag3": -0.55, "Ag4": -0.38, "In1": 0.03, "In2": -0.1}, "mean_basin_volumes_Å3": {"Sr": 19.9, "Ag": 24.4, "In": 25.9}}, "ground_state": {"method": "r²SCAN", "program": "our DFT code", "energy_above_hull_meV_per_atom": 30, "magnetic_order": "none"}, "run_times": {"this_property": ["Our DFT code, r²SCAN single point with Bader charges (14 atoms, 288 k-points): 25 s on 16 vCPUs (AMD EPYC)."]}}